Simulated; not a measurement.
{"molecule": "SiEt4", "what": "How tetraethylsilane ionises, takes up an electron and breaks into ions, in the gas", "formula": "C8H20Si", "ligands": {"Et": "ethyl"}, "about": "Each species is calculated as one molecule in vacuum, in its lowest form found. Molecules are chosen to fill series, and some have never been made.", "series": ["The ions of MEt4, in the gas", "The ions of SiEt3X, in the gas", "The ions of SiX4, in the gas", "The ions of SiH₄₋ₙEtₙ, in the gas", "The ions of SiMe₄₋ₙEtₙ, in the gas", "The ions of SiEtₙ, in the gas", "The ions of SiEt₄₋ₙFₙ, in the gas", "The ions of SiEt₄₋ₙClₙ, in the gas", "The ions of SiEt₄₋ₙ(NMe2)ₙ, in the gas", "The ions of SiEt₄₋ₙ(OMe)ₙ, in the gas", "Ions by the loss of Et from MEt4, in the gas", "Ions by the loss of Et from SiEt3X, in the gas", "Ions by the loss of X from SiEt3X, in the gas", "Ions by the loss of X from SiX4, in the gas", "Ions by the loss of Et from SiH₄₋ₙEtₙ, in the gas", "Ions by the loss of Et from SiEtₙ, in the gas", "Ions by the loss of Et from SiEt₄₋ₙClₙ, in the gas"], "method": {"program": "PySCF 2.15.1, with density fitting. Our own code converges most of its orbitals, by direct minimisation, moves the atoms, and does some of its sums in a faster order.", "structures": "Relaxed in ωB97X-D3(BJ) and def2-TZVP (def2-SVP on C and H past 12 atoms), with core potentials beyond Kr, and with diffuse s and p functions for an anion. Differences of its forces gave the harmonic vibrations. Hirshfeld's charges and spins rest on spherical, spin-restricted Hartree–Fock atoms in their ground configurations, with fractional fillings.", "search": "A neutral's shapes, conformers and spins were searched with the learned potential OrbMol-v2, and then with DFT. Each ion was relaxed in its likely spins, first in def2-SVP, from the neutral's structure, from forms that the potential proposed and, with up to 8 atoms, from stretched and bent ones. It's the lowest form that any start reached, even if its bonds changed. Other isomers weren't searched for, and may lie lower.", "energies": "Differences of single points on those structures, with all electrons and scalar relativity (X2C), in x2c-TZVPPall with diffuse s, p and d functions (on H, x2c-TZVPall with a diffuse s). Each electronic state is the lowest found in ωB97X-D3(BJ), and the other methods start from it. Open shells are unrestricted, and so is a singlet where that was found to lower it. The main method is ωB97M-V, whose VV10 term is added after convergence, and B2GP-PLYP is a double hybrid. Each species has the spin that is lowest in ωB97M-V, unless all three other functionals put another lower. PBE0, and r²SCAN more so, tend to spread a hole or an extra electron too widely, which makes such ions too stable. An anion counts only if it holds its electron, in ωB97M-V and at its own structure, since the energy of one that doesn't depends on the basis.", "CCSD(T)": "On BHandHLYP's determinant of the same state, in x2c-QZVPPall with diffuse s to f functions (on H, x2c-TZVPPall with diffuse s and p). The empty orbitals are cut to the natural ones with fillings over about 10⁻⁴, and MP2 adds the rest. The valence is correlated, with the outer core of groups 1 to 12 and the filled d shell of groups 13 and 14. It isn't extrapolated to a complete basis.", "shared_terms": "Every method's value includes the same spin–orbit shift, from two-component X2C with Boettger's screening, in a split-valence basis, with 30% exact and 70% non-collinear Slater exchange, whose spin part is scaled where a transition metal's spin would otherwise change. In tests that scaling itself lowered a state by up to 0.14 eV (2% of an ionisation energy), and which states had it isn't recorded. The shift can also miss much of a degenerate level's lowering, which matters most in small radicals of heavy metals. Adiabatic values and thresholds are for 0 K, with the same unscaled zero-point energies. Vertical ones have none. An affinity is positive where the anion lies below the neutral.", "neutrals_whose_search_was_refined_in_PBE0-D3(BJ)_in_dft": ["SiEt4", "SiEt3", "C2H5"]}, "checks_against_measurements": ["On 58 measured vertical ionisation energies of main-group molecules (all closed-shell, and mostly halides, hydrides and organics), ωB97M-V is off by a mean of 0.14 eV (1.3%), which passes the limit of 3% that was set beforehand, as do its trends. It had no case like this one, so this counts as unchecked.", "On 34 measured adiabatic ionisation energies of main-group molecules (mostly small hydrides, halides and alkyls, and none of Ga, In, Sn or Zn), ωB97M-V is off by a mean of 0.16 eV (1.6%), which passes the limit of 3% that was set beforehand, as do its trends. It had no case like this one, so this counts as unchecked.", "On 16 measured thresholds of dissociative ionisation (of halomethanes, three hydrides and three carbonyls), ωB97M-V is off by a mean of 0.25 eV (2.1%), which passes the limit of 3% that was set beforehand, as do its trends. It had no case like this one, so this counts as unchecked.", "Vertical affinities and the other thresholds have no check of their own."], "check_of_the_search": "120 of these molecules, of up to 25 atoms, were drawn at random and calculated again from other starts, with twice the search. Of 63 main-group ones, 59 kept their ionisation energies and adiabatic affinity within 0.05 eV (about 0.5% of an ionisation energy), and in 1 a value changed by over 0.2 eV or only one search found the ion. Of 57 with a transition metal, 54 kept their ionisation energies and adiabatic affinity within 0.05 eV (about 0.5% of an ionisation energy), and in none a value changed by over 0.2 eV or only one search found the ion.", "check_in_a_second_code": "Psi4 1.11 repeated ωB97M-V's single points for 56 small molecules drawn at random, from its own first guess and with no search for the electronic state. Of 99 adiabatic ionisation energies and affinities, 88 agree within 0.02 eV (about 0.2% of an ionisation energy, or 1% of an affinity), and 9 differ by over 0.1 eV. In 8 of those Psi4's total energies are the higher, as they would be if it stopped in a higher state. The median difference is 0.3 meV. ", "ionisation": {"vertical_ionisation_energy": {"eV": {"ωB97M-V": 9.62, "PBE0-D3(BJ)": 9.24, "r²SCAN-D4": 8.95, "B2GP-PLYP-D3(BJ)": 9.55}, "agreement": "They agree on its sign, and span 0.67 eV (7% of ωB97M-V's).", "no_value": {"CCSD(T)": "Its run crashed, or ran out of time or memory."}, "of_which_eV": {"spin–orbit": -0.01}}, "adiabatic_ionisation_energy": {"eV": {"ωB97M-V": 8.64, "PBE0-D3(BJ)": 8.45, "r²SCAN-D4": 8.34, "B2GP-PLYP-D3(BJ)": 8.62}, "agreement": "They agree on its sign, and span 0.30 eV (3% of ωB97M-V's).", "no_value": {"CCSD(T)": "Its run crashed, or ran out of time or memory."}, "of_which_eV": {"zero-point": -0.08, "spin–orbit": 0.0}}, "the_ion's_relaxation_from_the_neutral's_structure_in_ωB97M-V_eV": -0.91, "the_orbital_that_is_emptied_in_ωB97M-V": {"percent_on": {"C 2p": 65, "Si 3p": 16, "H 1s": 14}, "rms_radius_Å": 2.3, "without_that_electron_it_is_a": "doublet"}}, "attachment": {"notes": ["At the neutral's structure, SiEt4⁻ isn't bound in these calculations, so no vertical affinity is given.", "No form of SiEt4⁻ was found that holds its electron and lies less than 1 eV above SiEt4, in ωB97X-D3(BJ) and without zero-point energy."]}, "breaking": {"a_threshold_is": "The least energy that an electron has to bring, for two parts at rest in their lowest forms. An ion can appear later than that, since no barrier or rate of breaking is calculated, and attachment happens only at the molecule's resonances, which aren't calculated either. A negative threshold means that the step gives out energy. To break a bond into neutrals or an ion pair, an electron usually has to excite the molecule first, which can take several eV more than the energy given. Only the breaks that are listed were calculated, and another, such as one within a ligand or the loss of H2 or HX, may need less.", "breaks": [{"parts": [{"species": "SiEt3", "name": "triethylsilicon", "spins": {"SiEt3": "doublet", "SiEt3⁺": "singlet", "SiEt3⁻": "singlet"}, "in_ωB97M-V_eV": {"adiabatic ionisation energy": 5.84, "adiabatic electron affinity": 1.06}}, {"species": "C2H5", "name": "ethyl radical", "spins": {"C2H5": "doublet", "C2H5⁺": "singlet", "C2H5⁻": "singlet"}, "in_ωB97M-V_eV": {"adiabatic ionisation energy": 7.99, "adiabatic electron affinity": -0.24}}], "thresholds": [{"bond dissociation energy at 0 K": "SiEt4 → SiEt3 + C2H5", "eV": {"ωB97M-V": 3.85, "PBE0-D3(BJ)": 3.58, "r²SCAN-D4": 3.4, "B2GP-PLYP-D3(BJ)": 3.68, "CCSD(T)": 3.79}, "agreement": "They agree on its sign, and span 0.45 eV (12% of ωB97M-V's).", "of_which_eV": {"zero-point": -0.19, "spin–orbit": 0.0}}, {"dissociative ionisation": "e⁻ + SiEt4 → SiEt3⁺ + C2H5 + 2 e⁻", "eV": {"ωB97M-V": 9.69, "PBE0-D3(BJ)": 9.59, "r²SCAN-D4": 9.47, "B2GP-PLYP-D3(BJ)": 9.64, "CCSD(T)": 9.83}, "agreement": "They agree on its sign, and span 0.36 eV (4% of ωB97M-V's).", "of_which_eV": {"zero-point": -0.21, "spin–orbit": 0.0}, "dissociation_energy_of_SiEt4⁺_into_these_in_ωB97M-V_eV": 1.05}, {"dissociative ionisation": "e⁻ + SiEt4 → SiEt3 + C2H5⁺ + 2 e⁻", "eV": {"ωB97M-V": 11.84, "PBE0-D3(BJ)": 11.75, "r²SCAN-D4": 11.69, "B2GP-PLYP-D3(BJ)": 11.77, "CCSD(T)": 11.87}, "agreement": "They agree on its sign, and span 0.18 eV (2% of ωB97M-V's).", "of_which_eV": {"zero-point": -0.16, "spin–orbit": 0.0}, "dissociation_energy_of_SiEt4⁺_into_these_in_ωB97M-V_eV": 3.2}, {"dissociative attachment": "e⁻ + SiEt4 → SiEt3⁻ + C2H5", "eV": {"ωB97M-V": 2.78, "PBE0-D3(BJ)": 2.73, "r²SCAN-D4": 2.56, "B2GP-PLYP-D3(BJ)": 2.78, "CCSD(T)": 2.73}, "agreement": "They agree on its sign, and span 0.22 eV (8% of ωB97M-V's).", "of_which_eV": {"zero-point": -0.27, "spin–orbit": 0.0}}, {"dissociative attachment": "e⁻ + SiEt4 → SiEt3 + C2H5⁻", "eV": {"ωB97M-V": 4.09, "PBE0-D3(BJ)": 3.97, "r²SCAN-D4": 3.84, "B2GP-PLYP-D3(BJ)": 4.02, "CCSD(T)": 4.01}, "agreement": "They agree on its sign, and span 0.25 eV (6% of ωB97M-V's).", "of_which_eV": {"zero-point": -0.23, "spin–orbit": 0.0}}, {"ion pair": "e⁻ + SiEt4 → SiEt3⁺ + C2H5⁻ + e⁻", "eV": {"ωB97M-V": 9.93, "PBE0-D3(BJ)": 9.98, "r²SCAN-D4": 9.91, "B2GP-PLYP-D3(BJ)": 9.98, "CCSD(T)": 10.06}, "agreement": "They agree on its sign, and span 0.15 eV (2% of ωB97M-V's).", "of_which_eV": {"zero-point": -0.25, "spin–orbit": 0.0}}]}], "notes": ["In ωB97M-V the lowest dissociative ionisation here is e⁻ + SiEt4 → SiEt3⁺ + C2H5 + 2 e⁻, at 9.69 eV. It's the lowest in the other methods too.", "In ωB97M-V the lowest dissociative attachment here is e⁻ + SiEt4 → SiEt3⁻ + C2H5, at 2.78 eV. It's the lowest in the other methods too."]}, "structures": [{"species": "SiEt4", "spin": "singlet", "in_ωB97X-D3(BJ)": {"parts": [{"part": "Si", "count": 1, "Hirshfeld_charge_e": 0.37}, {"part": "Et", "count": 4, "distances_Å": {"Si–C": 1.881}, "Hirshfeld_charge_e": -0.09}], "angles_degrees": {"C–Si–C": [108, 110]}, "zero_point_energy_eV": 7.207, "atoms_Å": "Si 0.000 0.000 0.000; C 0.640 1.478 2.375; C 1.039 0.250 1.548; H -0.406 1.409 2.715; H 0.728 2.405 1.785; H 1.269 1.600 3.272; H 0.969 -0.664 2.163; H 2.099 0.321 1.246; C -2.104 -1.334 1.422; C -1.814 -0.172 0.466; H -1.551 -1.223 2.369; H -3.175 -1.410 1.675; H -1.802 -2.300 0.984; H -2.402 -0.285 -0.462; H -2.149 0.782 0.911; C 1.615 1.722 -1.630; C 0.181 1.481 -1.146; H 2.002 0.854 -2.188; H 1.689 2.598 -2.296; H 2.301 1.896 -0.785; H -0.201 2.374 -0.620; H -0.494 1.336 -2.008; C -0.157 -1.873 -2.167; C 0.594 -1.559 -0.868; H -1.236 -2.009 -1.985; H -0.054 -1.055 -2.899; H 0.211 -2.793 -2.651; H 0.506 -2.404 -0.162; H 1.675 -1.455 -1.068"}}, {"species": "SiEt4⁺", "spin": "doublet", "⟨S²⟩_in_ωB97M-V": 0.75, "starts_relaxed": {"by the learned potential": 34, "by DFT": 3}, "in_ωB97X-D3(BJ)": {"parts": [{"part": "Si", "count": 1, "Hirshfeld_charge_e": 0.47, "Hirshfeld_spin": 0.17}, {"part": "Et", "count": 3, "distances_Å": {"Si–C": 1.847}, "Hirshfeld_charge_e": 0.05, "Hirshfeld_spin": 0.04}, {"part": "Et", "count": 1, "distances_Å": {"Si–C": 2.194}, "Hirshfeld_charge_e": 0.37, "Hirshfeld_spin": 0.7}], "angles_degrees": {"C–Si–C": [100, 102, 116, 117]}, "zero_point_energy_eV": 7.13, "atoms_Å": "Si 0.000 0.000 0.000; C 0.745 1.309 2.304; C 1.125 0.070 1.464; H -0.293 1.255 2.667; H 0.857 2.243 1.731; H 1.397 1.386 3.187; H 1.028 -0.849 2.064; H 2.175 0.131 1.135; C -2.007 -1.627 1.266; C -1.766 -0.436 0.332; H -1.475 -1.511 2.223; H -3.077 -1.734 1.497; H -1.680 -2.576 0.812; H -2.302 -0.547 -0.624; H -2.173 0.492 0.783; C 1.729 1.469 -1.772; C 0.278 1.263 -1.321; H 2.123 0.585 -2.298; H 1.806 2.317 -2.467; H 2.395 1.681 -0.921; H -0.117 2.194 -0.866; H -0.392 1.056 -2.172; C -0.016 -2.109 -2.193; C 0.748 -1.829 -0.954; H -1.080 -2.315 -2.007; H 0.102 -1.328 -2.958; H 0.413 -3.040 -2.625; H 0.563 -2.459 -0.071; H 1.775 -1.447 -1.047"}}], "run_times": ["ωB97X-D3(BJ) relaxations of a neutral species, with its vibrations, and its single points in four functionals and with spin–orbit coupling, and its ions at that structure, its Hartree–Fock orbitals and its dipole in small fields, in PySCF, 2 runs (22 to 29 atoms): 720 to 1,271 s each on 8 vCPUs (AMD EPYC, Intel Xeon).", "CCSD(T) in a quadruple-zeta basis, in PySCF (29 atoms): 1,506 s on 32 vCPUs (AMD EPYC).", "CCSD(T) in a quadruple-zeta basis, in PySCF, with no result as it ran out of memory, 2 runs: 219 to 487 s each on 32 vCPUs (AMD EPYC).", "CCSD(T) in a quadruple-zeta basis, in PySCF, with no result as it passed its time limit, 2 runs: 21,604 s each on 60 vCPUs (Intel Xeon).", "search over the ions' shapes, conformers and spins, with the learned potential OrbMol-v2, 3 runs (7 to 29 atoms): 40 to 176 s each on 4 vCPUs (AMD EPYC).", "ωB97X-D3(BJ) relaxations of a cation, with its vibrations, and its single points in four functionals and with spin–orbit coupling, in PySCF, 2 runs (22 to 29 atoms): 492 to 2,304 s each on 8 vCPUs (AMD EPYC).", "ωB97X-D3(BJ) relaxations of an anion, in PySCF (29 atoms): 443 s on 8 vCPUs (AMD EPYC).", "CCSD(T) in a quadruple-zeta basis, in PySCF, 6 runs (22 atoms): 607 to 8,076 s each on 16 vCPUs (AMD EPYC, Intel Xeon).", "ωB97X-D3(BJ) relaxations of an anion, with its vibrations, and its single points in four functionals and with spin–orbit coupling, in PySCF (22 atoms): 564 s on 8 vCPUs (Intel Xeon).", "ωB97X-D3(BJ) relaxations of a neutral species, with its vibrations, and its single points in four functionals and with spin–orbit coupling, and its ions at that structure, its Hartree–Fock orbitals and its dipole in small fields, in PySCF (7 atoms): 108 s on 4 vCPUs (AMD EPYC).", "CCSD(T) in a quadruple-zeta basis, in PySCF, 3 runs (7 atoms): 15 to 39 s each on 4 vCPUs (AMD EPYC).", "ωB97X-D3(BJ) relaxations of a cation, with its vibrations, and its single points in four functionals and with spin–orbit coupling, in PySCF (7 atoms): 83 s on 4 vCPUs (AMD EPYC).", "ωB97X-D3(BJ) relaxations of an anion, with its vibrations, and its single points in four functionals and with spin–orbit coupling, in PySCF (7 atoms): 101 s on 4 vCPUs (Intel Xeon)."]}